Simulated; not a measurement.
{"formula": "GdFeO3", "space_group": "Pnma", "property": "how the gap and the moments change with volume and pressure", "method": {"name": "a calculation under pressure, starting from the crystal as relaxed in LAK", "program": "VASP 6.6.1", "run_in": "LAK", "as_run": ["VASP calculated the response to pressure, in LAK."], "in_general": "The crystal is held at 2% less and more volume, or 1% if its gap is narrow, with its shape and atoms relaxed, in the ground state's own method and magnetic order. The gap is that method's own, and not a hybrid's. No slope counts where the two sides differ widely, as when another band edge or spin state takes over. Our DFT code, VASP or ABINIT gives each cell's forces, stress, moments and levels. Our own scripts choose the cells, relax their atoms outside our DFT code, correct VASP's stress for its cutoff and take differences."}, "structure": {"cell": {"a": 5.669, "b": 7.731, "c": 5.39}, "sites": [["Gd", "4c", 0.0639, 0.25, 0.4842], ["Fe", "4a", 0, 0, 0], ["O", "4c", 0.4654, 0.25, 0.6028], ["O", "8d", 0.1982, 0.5533, 0.6969]], "relaxed_in": "LAK", "starting_structure": "a measured one from the Crystallography Open Database"}, "values": {"gap's_slope_with_the_logarithm_of_the_volume_in_eV": 0.75, "gap's_slope_with_pressure_in_meV_per_GPa": -4.2, "least_direct_gap's_slope_with_the_logarithm_of_the_volume_in_eV": 0.75, "growth_of_the_moments_for_1%_more_volume_in_%": 0.06, "bulk_modulus_under_hydrostatic_pressure_in_GPa": 179}, "notes_on_the_results": {"notes": ["VASP calculated the response to pressure, in LAK.", "Under pressure: with 2% less and more volume (steps of 0.02 in ln V), and the shape and atoms relaxed, in the same magnetic order, the pressure changes by +3.73 and −3.42 GPa, which is a bulk modulus of 179 GPa. Each 1% of volume changes a by 0.33%, b by 0.36% and c by 0.31%.", "The LAK gap changes by −18 meV when squeezed and by +12 meV when stretched, so dE/d ln V is 0.75 eV and dE/dP is −4.2 meV per GPa.", "The gap stays direct, so the least direct gap has the same slope.", "The integral of the spin density's size, which is 2.28 μB per atom, changes by −0.12% when squeezed and by +0.12% when stretched, so d ln m/d ln V is 0.06."]}, "run_times": {"this_calculation": ["The learned potential PET-OMat, finite-difference Hessian to precondition DFT's relaxation, 8 runs (20 atoms): 9 to 17 s each on 4 vCPUs, summing to 91 s.", "VASP, LAK relaxation in a fixed cell, 8 runs (20 atoms, 180 k-points, spin-polarised): from 39 min (2 steps) to 3.6 h (21 steps) on 32 vCPUs, summing to 13 h.", "VASP, LAK single point with band energies, 3 runs (20 atoms, 180 k-points, spin-polarised): from 23 min to 47 min (both of those: bands at 80 k-points) on 32 vCPUs (AMD EPYC), summing to 1.7 h.", "Together these used 474 vCPU-hours."]}}